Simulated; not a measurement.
{"material": "amorphous SiO₂/largely crystalline HfO₂ with an oxide layer of 75% Sr and 25% Zr", "family": "dipole layers between amorphous silica and largely crystalline hafnia", "design": {"dopant": "Sr", "codopant": "Zr", "share": 25}, "added_cations_1e14_per_cm2": {"Sr": 5.44, "Zr": 1.81}, "method": "Learned potentials made this structure. NEP89 quenched the two films, and PET-MAD relaxed them, and then, with every mass set to 25 u, melted the middle of the stack at 5000 K, held it at 3200 K for 4.5 ps, cooled it to 1400 K in 9 ps and then to 100 K, and relaxed it. r²SCAN at 500 eV (PAW, Γ point, dipole correction) then relaxed it for up to 12 steps, towards 0.12 eV/Å. Atoms tagged 0 stayed where the potentials put them, and those tagged 2 moved as one body. The undoped stacks' and crystalline oxides' values were calculated beforehand in the DFT code, with the same PAW files. A threshold shift is the vacuum step of a blank, which is the same stack with a layer of HfO₂, less this stack's.", "check_against_measurements": "This method missed its check: for six elements, differences between mean shifts were 0.32 V off, where 0.25 was allowed and predicting no change gives 0.44. That supports a large change's direction, and not its size. The other quantities are unchecked. Measured with Sr alone, in other stacks: the most negative of five caps of unknown dose (Kirsch et al., Applied Physics Letters, 2008), whose shifts were 0.25 to 0.6 V in size (Sivasubramani et al., VLSI Symposium 2007). No measured shift was compared for Zr.", "limits": "There is no silicon channel, gate metal or fixed charge, and the layer was put at the interface by hand. The potentials have no explicit long-range electrostatics. PET-MAD's energies favour large dipoles more than r²SCAN's do, so it probably exaggerates differences between layers. The slab's free faces can set its gap. The melt's height is fixed by an assumed volume for each oxide, which the added thickness mostly repeats.", "note": "This is one small glass. Its step scatters from glass to glass by 0.6 to 1.2 V, depending on the layer, so only the mean of many is a prediction. A state's shares are as the DFT code divides it among the atoms, and another division would give other shares.", "zero_of_the_shifts": "The blank only adds HfO₂ to HfO₂, which should shift nothing, yet its vacuum step lies 0.26 ± 0.05 V from that of the stack with no layer, for an unknown cause. So the zero of these shifts is unsure by about that much, and those from the blank were mostly more negative than the measured ones.", "threshold_shift_of_all_cells_V": {"mean": -1.057, "standard_error": 0.075, "cells": 128, "mean_from_the_stack_with_no_layer": -0.793}, "r2SCAN": {"vacuum_step_hafnia_less_silica_eV": -1.331, "slab_gap_eV": 4.263, "highest_filled_state_shares": {"O": 0.94, "Si": 0.0, "Hf": 0.04, "Zr": 0.0, "Sr": 0.02}, "lowest_empty_state_shares": {"O": 0.39, "Si": 0.0, "Hf": 0.61, "Zr": 0.0, "Sr": 0.0}, "threshold_shift_V": -0.194, "largest_force_left_eV_per_angstrom": 0.095, "dopants": {"Sr": {"effective_coordination_number": 5.74, "oxygen_bond_angstrom": 2.592, "share_of_its_oxygens_on_Si": 0.61, "share_of_its_oxygens_on_Hf": 0.46}, "Zr": {"effective_coordination_number": 4.91, "oxygen_bond_angstrom": 2.061, "share_of_its_oxygens_on_Si": 0.8, "share_of_its_oxygens_on_Hf": 0.4}}, "Si_O_Si_bridges": 43, "oxygens_on_one_Si": 12, "O_O_bonds": 0}, "structure_from_the_learned_potentials": {"cell_angstrom": [10.5, 10.5, 29.0], "elements": "O Si Si O O O Si O O O O Si O Si Si O Si Si O O O Si Si O O O O O O O O O Si O O O Si Si O O O Si O O O O Si O Si O Si O O O O Si O O Si Si O O Si Si O O Si O Si O O O Hf O O Hf O O Hf O O O Hf Hf Hf O O Hf O O Hf O O Hf O O O Hf O O O O O O Hf Hf O O O O O O O O O O O Hf Hf O O O O O O Hf Hf O O Hf O O Hf Hf Hf O O O O Hf O Hf Hf Hf O Zr Sr Sr O Sr Zr Sr O O O O Sr O Sr O O O", "tags": "110111100111101011111011101101111001010000000011000001100111110010010000122122112221122122111222111111122111211212221221112122122211222221111221111111111111111111", "positions_angstrom": [[1.859, 2.697, 9.387], [1.673, 8.172, 9.365], [0.545, 3.571, 8.769], [10.263, 0.685, 13.275], [10.376, 4.256, 10.049], [8.467, 4.334, 12.022], [4.082, 4.885, 12.334], [4.433, 6.752, 5.182], [5.133, 9.379, 5.678], [8.259, 8.851, 10.063], [4.872, 5.583, 9.433], [9.24, 7.575, 10.844], [4.635, 2.069, 9.564], [8.955, 9.348, 6.818], [7.431, 1.062, 14.269], [5.259, 4.156, 5.238], [1.882, 0.693, 15.319], [9.272, 10.414, 12.261], [3.71, 9.378, 12.513], [3.526, 3.772, 11.254], [10.154, 6.326, 11.795], [8.358, 6.497, 8.072], [3.536, 10.17, 11.147], [5.745, 5.078, 12.164], [3.443, 6.35, 12.3], [4.256, 7.725, 7.619], [9.049, 6.534, 9.501], [0.583, 1.433, 16.064], [6.817, 6.023, 7.996], [7.464, 0.01, 15.515], [9.477, 8.769, 12.281], [7.763, 0.317, 12.844], [5.63, 0.764, 9.338], [9.848, 2.943, 7.795], [9.446, 10.3, 8.033], [5.032, 10.174, 10.417], [4.066, 5.213, 5.616], [3.195, 2.486, 10.316], [5.896, 3.523, 7.648], [5.955, 1.586, 5.723], [10.474, 4.151, 5.505], [6.244, 3.152, 6.102], [1.408, 8.662, 7.856], [2.59, 8.597, 5.615], [10.284, 9.016, 5.893], [8.441, 7.936, 7.392], [7.212, 5.148, 11.42], [9.505, 0.492, 10.734], [6.064, 0.06, 6.336], [7.864, 3.404, 5.916], [1.165, 8.214, 6.322], [2.559, 4.74, 5.168], [1.379, 4.453, 7.672], [7.252, 0.786, 9.48], [2.938, 1.167, 11.251], [1.242, 4.994, 6.12], [0.971, 6.608, 6.151], [2.55, 6.761, 9.263], [10.022, 4.713, 11.583], [8.629, 10.34, 9.519], [5.856, 1.589, 14.254], [6.998, 4.332, 9.996], [9.262, 3.897, 6.58], [3.867, 6.323, 8.409], [2.632, 9.233, 10.156], [5.434, 0.229, 7.836], [4.122, 8.143, 6.021], [0.368, 8.125, 10.281], [6.134, 4.733, 8.71], [9.126, 5.378, 7.222], [7.634, 10.082, 6.179], [3.843, 5.244, 7.215], [3.656, 2.087, 18.091], [5.592, 7.553, 22.015], [5.591, 10.276, 21.822], [0.365, 2.166, 18.258], [9.092, 7.552, 22.014], [7.344, 5.066, 23.776], [0.416, 7.417, 18.61], [5.541, 6.034, 18.211], [9.094, 10.276, 21.822], [0.341, 2.626, 23.826], [9.092, 3.774, 23.403], [9.043, 4.568, 19.737], [9.48, 5.394, 16.458], [3.841, 5.067, 23.776], [9.09, 2.302, 22.014], [3.837, 7.417, 18.406], [3.841, 7.875, 23.828], [7.341, 2.625, 23.832], [9.208, 10.169, 19.671], [2.145, 1.917, 14.19], [9.395, 3.642, 17.676], [9.093, 9.023, 23.405], [0.342, 7.875, 23.828], [0.343, 10.317, 23.779], [7.328, 6.229, 20.142], [2.126, 4.695, 19.67], [4.459, 3.232, 16.52], [7.757, 6.42, 16.363], [7.251, 3.657, 19.443], [2.024, 8.607, 18.218], [0.334, 8.917, 20.03], [0.341, 5.067, 23.776], [2.092, 3.773, 23.403], [7.336, 7.136, 18.2], [3.83, 6.087, 20.202], [3.379, 0.874, 16.031], [7.342, 10.316, 23.779], [5.342, 0.896, 17.985], [8.924, 8.577, 18.353], [9.094, 5.026, 21.819], [4.009, 3.59, 19.479], [2.093, 10.275, 21.822], [5.592, 5.027, 21.82], [5.592, 2.302, 22.016], [7.35, 0.483, 20.099], [5.592, 3.773, 23.403], [7.341, 6.438, 22.303], [3.893, 8.934, 19.835], [0.302, 0.967, 20.129], [0.483, 6.124, 20.194], [2.092, 2.301, 22.014], [0.312, 3.565, 19.853], [3.842, 2.626, 23.829], [3.842, 1.186, 22.304], [5.602, 4.821, 19.767], [7.342, 7.874, 23.83], [2.091, 5.026, 21.82], [2.092, 9.022, 23.404], [1.993, 3.433, 17.918], [3.823, 0.97, 20.123], [0.341, 6.437, 22.302], [5.593, 9.023, 23.405], [0.34, 1.187, 22.303], [2.092, 7.553, 22.012], [3.842, 10.317, 23.78], [1.528, 9.697, 14.932], [0.149, 4.349, 15.233], [2.1, 10.001, 19.727], [3.948, 7.525, 16.475], [7.341, 1.187, 22.305], [3.841, 6.438, 22.302], [5.479, 10.245, 19.64], [2.175, 6.087, 18.24], [4.148, 2.477, 14.748], [5.356, 7.754, 11.485], [9.748, 9.64, 16.008], [0.392, 3.763, 12.554], [2.551, 5.506, 15.894], [10.5, 2.616, 14.124], [1.513, 8.134, 12.725], [2.019, 0.879, 18.263], [9.32, 0.8, 18.016], [3.866, 4.242, 13.837], [0.204, 6.952, 16.543], [5.117, 9.57, 15.952], [8.454, 2.296, 14.641], [7.394, 2.129, 17.32], [7.572, 6.752, 11.452], [5.993, 8.686, 18.333], [9.203, 6.043, 18.428]]}, "structure_after_r2SCAN": {"cell_angstrom": [10.5, 10.5, 29.0], "elements": "O Si Si O O O Si O O O O Si O Si Si O Si Si O O O Si Si O O O O O O O O O Si O O O Si Si O O O Si O O O O Si O Si O Si O O O O Si O O Si Si O O Si Si O O Si O Si O O O Hf O O Hf O O Hf O O O Hf Hf Hf O O Hf O O Hf O O Hf O O O Hf O O O O O O Hf Hf O O O O O O O O O O O Hf Hf O O O O O O Hf Hf O O Hf O O Hf Hf Hf O O O O Hf O Hf Hf Hf O Zr Sr Sr O Sr Zr Sr O O O O Sr O Sr O O O", "tags": "110111100111101011111011101101111001010000000011000001100111110010010000122122112221122122111222111111122111211212221221112122122211222221111221111111111111111111", "positions_angstrom": [[1.866, 2.682, 9.378], [1.644, 8.118, 9.346], [0.545, 3.571, 8.769], [10.412, 0.24, 13.186], [10.33, 4.186, 10.039], [8.453, 4.185, 12.034], [4.127, 4.662, 12.42], [4.433, 6.752, 5.182], [5.133, 9.379, 5.678], [8.247, 8.755, 10.053], [4.879, 5.596, 9.44], [9.228, 7.417, 10.853], [4.657, 2.015, 9.578], [8.955, 9.348, 6.818], [7.564, 0.748, 14.107], [5.259, 4.156, 5.238], [2.041, 0.171, 15.127], [9.348, 10.138, 12.148], [3.771, 9.252, 12.472], [3.533, 3.694, 11.242], [10.176, 6.13, 11.81], [8.358, 6.497, 8.072], [3.548, 10.08, 11.132], [5.755, 4.952, 12.179], [3.436, 6.11, 12.56], [4.256, 7.725, 7.619], [9.023, 6.439, 9.503], [0.735, 0.862, 15.886], [6.817, 6.023, 7.996], [7.596, -0.389, 15.276], [9.474, 8.5, 12.232], [7.851, 0.081, 12.651], [5.644, 0.707, 9.349], [9.848, 2.943, 7.795], [9.446, 10.3, 8.033], [5.021, 10.077, 10.368], [4.066, 5.213, 5.616], [3.197, 2.413, 10.298], [5.896, 3.523, 7.648], [5.955, 1.586, 5.723], [10.474, 4.151, 5.505], [6.244, 3.152, 6.102], [1.408, 8.662, 7.856], [2.59, 8.597, 5.615], [10.284, 9.016, 5.893], [8.441, 7.936, 7.392], [7.218, 5.025, 11.434], [9.615, 0.308, 10.676], [6.064, 0.06, 6.336], [7.864, 3.404, 5.916], [1.165, 8.214, 6.322], [2.559, 4.74, 5.168], [1.379, 4.453, 7.672], [7.266, 0.706, 9.514], [2.939, 1.074, 11.204], [1.242, 4.994, 6.12], [0.971, 6.608, 6.151], [2.549, 6.726, 9.265], [10.015, 4.522, 11.598], [8.63, 10.244, 9.508], [6.013, 1.299, 14.067], [6.984, 4.279, 9.983], [9.262, 3.897, 6.58], [3.867, 6.323, 8.409], [2.578, 9.148, 10.2], [5.434, 0.229, 7.836], [4.122, 8.143, 6.021], [0.347, 7.966, 10.245], [6.134, 4.733, 8.71], [9.126, 5.378, 7.222], [7.634, 10.082, 6.179], [3.843, 5.244, 7.215], [3.853, 1.322, 17.945], [5.786, 6.72, 21.759], [5.784, 9.443, 21.566], [0.553, 1.422, 18.037], [9.285, 6.719, 21.758], [7.537, 4.233, 23.52], [0.571, 6.688, 18.357], [5.719, 5.302, 17.962], [9.288, 9.442, 21.566], [0.534, 1.792, 23.57], [9.285, 2.94, 23.147], [9.236, 3.811, 19.47], [9.618, 4.714, 16.23], [4.034, 4.234, 23.521], [9.283, 1.468, 21.758], [4.017, 6.652, 18.142], [4.034, 7.042, 23.573], [7.535, 1.792, 23.576], [9.385, 9.417, 19.415], [2.291, 1.433, 14.04], [9.574, 2.93, 17.448], [9.286, 8.189, 23.149], [0.536, 7.041, 23.572], [0.536, 9.484, 23.523], [7.521, 5.448, 19.888], [2.318, 3.952, 19.378], [4.859, 2.497, 16.507], [7.899, 5.706, 16.113], [7.43, 2.9, 19.212], [2.195, 7.835, 17.969], [0.507, 8.15, 19.777], [0.534, 4.234, 23.521], [2.286, 2.939, 23.147], [7.504, 6.39, 17.952], [4.002, 5.316, 19.937], [3.547, 0.332, 15.817], [7.535, 9.482, 23.523], [5.522, 0.094, 17.755], [9.089, 7.843, 18.112], [9.287, 4.193, 21.563], [4.203, 2.82, 19.315], [2.286, 9.442, 21.566], [5.786, 4.194, 21.564], [5.786, 1.468, 21.76], [7.538, -0.275, 19.868], [5.786, 2.94, 23.148], [7.535, 5.604, 22.047], [4.081, 8.151, 19.56], [0.496, 0.183, 19.884], [0.678, 5.35, 19.916], [2.286, 1.468, 21.758], [0.49, 2.806, 19.62], [4.035, 1.792, 23.573], [4.035, 0.353, 22.049], [5.781, 4.06, 19.507], [7.536, 7.041, 23.574], [2.284, 4.193, 21.564], [2.285, 8.189, 23.148], [2.214, 2.627, 17.75], [4.006, 0.177, 19.874], [0.534, 5.604, 22.046], [5.786, 8.19, 23.149], [0.534, 0.353, 22.048], [2.285, 6.72, 21.756], [4.035, 9.483, 23.524], [1.675, 9.164, 14.753], [0.486, 3.802, 15.116], [2.278, 9.221, 19.464], [4.189, 6.972, 16.238], [7.534, 0.354, 22.049], [4.035, 5.604, 22.046], [5.679, 9.454, 19.401], [2.363, 5.325, 17.893], [4.311, 2.054, 14.706], [5.348, 7.598, 11.43], [9.851, 9.072, 15.76], [0.372, 3.464, 12.462], [2.513, 5.464, 15.331], [10.71, 2.172, 13.975], [1.564, 7.93, 12.573], [2.195, 0.087, 18.004], [9.485, 0.071, 17.778], [3.974, 3.866, 13.847], [0.286, 6.348, 16.269], [5.31, 9.021, 15.782], [8.64, 1.929, 14.508], [7.527, 1.467, 17.146], [7.585, 6.626, 11.472], [6.23, 7.955, 18.104], [9.384, 5.318, 18.173]]}, "run_times": ["melt and quench of 2 cells with the learned potential PET-MAD, 64 runs (162 atoms): 3,407 to 6,170 s each on 4 vCPUs (AMD EPYC).", "r²SCAN relaxation, 128 runs (162 atoms): 111 to 1,262 s each on 16 vCPUs (AMD EPYC, Intel Xeon).", "HSE06 single point, 4 runs (162 atoms): 439 to 702 s each on 16 vCPUs (AMD EPYC)."]}